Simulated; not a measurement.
{"formula": "KAlF4", "space_group": "P2_1/m", "property": "band gap under pressure", "method": {"name": "r²SCAN, from cells of slightly less and more volume with the shape and atoms relaxed, at 0 K", "program": "dft", "known_error": "In our tests of r²SCAN on nine mostly stiff crystals without moments, the gap's dE/d ln V was on average 1.0 eV from the measured one and its dE/dP 7 meV per GPa, though a soft crystal's error per GPa can be many times that."}, "notes": ["The remaining notes are on the crystal's structure and ground state.", "The gap of a halide in r²SCAN is typically 25 to 35% too narrow, by our tests."], "values": {"gap_slope_with_pressure_meV_per_GPa": 113, "gap_slope_with_log_volume_eV": -5.15, "least_direct_gap_slope_with_log_volume_eV": -5.16, "hydrostatic_bulk_modulus_GPa": 45.7}, "structure": {"cell": {"a": 6.411, "b": 7.239, "c": 7.344, "beta": 106.63}, "sites": [["K", "2e", 0.4458, 0.25, 0.3619], ["K", "2e", 0.4629, 0.25, 0.8643], ["Al", "2a", 0, 0, 0], ["Al", "2c", 0, 0, 0.5], ["F", "2e", 0.9471, 0.25, 0.9624], ["F", "2e", 0.9549, 0.25, 0.5138], ["F", "4f", 0.0052, 0.0266, 0.2513], ["F", "4f", 0.2841, 0.0333, 0.5768], ["F", "4f", 0.2822, 0.039, 0.064]], "relaxed_in": "r²SCAN", "starting_structure": "a measured one from the Crystallography Open Database"}, "ground_state": {"method": "r²SCAN", "program": "dft", "energy_above_hull_meV_per_atom": 0, "band_gap_eV": 8.02, "magnetic_order": "none"}, "notes_on_the_results": {"notes": ["With 2% less and more volume (steps of 0.02 in ln V), and the shape and atoms relaxed, the pressure changes by +0.96 and −0.87 GPa, which is a bulk modulus of 45.7 GPa. Each 1% of volume changes a by 0.44%, b by 0.24% and c by 0.31%, and the angles too.", "The r²SCAN gap changes by +104 meV when squeezed and by −103 meV when stretched, so dE/d ln V is −5.15 eV and dE/dP is 112.7 meV per GPa.", "The gap stays direct, so the least direct gap has nearly the same slope."]}, "run_times": {"this_property": ["r²SCAN relaxation in a fixed cell, 9 runs (24 atoms, 120 k-points): from 13 s (2 steps) to 27 s (5 steps) on 16 vCPUs (AMD EPYC), summing to 3.3 min.", "r²SCAN single point with band energies, 3 runs (24 atoms): from 9 s (36 k-points, bands at 50 k-points) to 10 s (24 k-points, bands at 51 k-points) on 16 vCPUs (AMD EPYC), summing to 29 s.", "Together these used 60 vCPU-minutes."]}}